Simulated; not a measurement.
{"formula": "La2MgPdO6", "space_group": "R-3", "property": "lattice thermal conductivity", "of": {"temperature_K": 600}, "method": {"name": "the phonons' Boltzmann equation with three-phonon, four-phonon and isotope scattering, and wave-like tunnelling between branches, on forces from r²SCAN", "program": "The DFT code, phono3py 4.13 and FourPhonon 1.3, with our own scripts for the force constants", "known_error": "In our tests near 300 K, some in PBEsol, crystals that were too anharmonic for this method or had imaginary modes came out at 0.3 to 4 times the measured value."}, "notes": ["The crystal is taken as perfectly ordered, and any mixing of its elements on one kind of site, as in a solid solution, would usually lower the conductivity, and greatly if their masses differ widely.", "Wavevectors q are in the reciprocal axes of the conventional cell.", "The remaining notes are on the crystal's structure and ground state.", "In our tests on compounds of Rh, Ir, Pd, Pt or Au with oxygen or a halogen, the gap in r²SCAN was typically 30 to 50% narrower than HSE06's, which may itself be too wide."], "caution": "Some of these results are doubtful; see the notes after them.", "values": {"conductivity_W_per_m_K": null}, "structure": {"cell": {"a": 5.637, "c": 13.355}, "sites": [["La", "6c", 0, 0, 0.251], ["Mg", "3a", 0, 0, 0], ["Pd", "3b", 0, 0, 0.5], ["O", "18f", 0.0054, 0.4289, 0.2499]], "relaxed_in": "r²SCAN", "starting_structure": "a calculated one from the Open Quantum Materials Database"}, "ground_state": {"method": "r²SCAN", "program": "dft", "energy_above_hull_meV_per_atom": 7, "magnetic_order": "none"}, "notes_on_the_results": {"notes": ["The conductivity isn't settled, since at 600 K the calculated widths of its phonons are on average 12.1% of their frequencies, and we trust this perturbation theory only up to 8%. Without four-phonon scattering, whose calculated rates are unsure once they are so high, the mean width would be 5.5%. The fitted force constants give no imaginary phonon.", "The solution itself came to 1.15 W/(m K), as a mean over directions. That and the figures below may be far off, and count as no values. In our tests, crystals that were too anharmonic mostly came out at 0.4 to 0.9 times their measured conductivities, but CuI at 4 times. The force constants were fitted to the forces in 142 randomly displaced supercells, with Born charges found by perturbation theory with r²SCAN.", "By direction, the solution came to 1.14 W/(m K) in the plane of a and b, and 1.19 along c.", "The heat capacity is 3.17 MJ/(m³ K). In displacements as large as classical thermal motion's, the cubic forces are 20% of the harmonic ones. The strongest bonds set that figure, which says little of a loosely held atom. Over all the modes, most of which carry little heat, the phonons' widths are on average 12.1% of their frequencies, and would be 5.5% without four-phonon scattering. Four-phonon collisions make 40% of the scattering of those that carry the heat.", "Half of the heat is carried by phonons below 127 cm⁻¹, and nine tenths below 587, in a spectrum that reaches 696 and whose widest gap runs from 494 to 565. Half is carried by free paths of over 0.60 nm, in modes that hold 7.0% of the heat capacity. Half is carried by phonons that are faster than 1.9 km/s, and half by those that live longer than 0.37 ps. These medians follow whichever modes still carry the heat, so more scattering can raise them.", "By frequency, in steps of 100 cm⁻¹ from zero, the shares of the heat are 42, 16, 6, 14, 7, 7 and 6%. By branch, counted from the lowest at each wavevector, the first 6 carry 11, 24, 4, 2, 6 and 4%, and the other 24 together 50%.", "These are the 8 modes with the largest shares of the heat on this mesh of 1,215 wavevectors, each with its number of equivalent wavevectors, its frequency, speed and lifetime, and their joint share: branch 2 at q = (1/9, 0, 0), ×6, 27 cm⁻¹, 3.5 km/s, 5.0 ps, 3.7%; branch 2 at q = (1/9, 0, 1/5), ×6, 32 cm⁻¹, 3.6 km/s, 4.1 ps, 2.6%; branch 2 at q = (0, 1/9, 1/5), ×6, 29 cm⁻¹, 3.1 km/s, 3.0 ps, 1.4%; branch 2 at q = (0, 1/9, 2/5), ×6, 42 cm⁻¹, 3.2 km/s, 2.2 ps, 0.8%; branch 2 at q = (1/9, 0, 2/5), ×6, 45 cm⁻¹, 3.6 km/s, 1.7 ps, 0.8%; branch 1 at q = (0, 1/9, 1/5), ×6, 29 cm⁻¹, 3.2 km/s, 1.5 ps, 0.8%; branch 3 at q = (1/9, 0, 0), ×6, 46 cm⁻¹, 5.4 km/s, 0.41 ps, 0.7%; branch 2 at q = (2/9, −1/9, 2/5), ×6, 52 cm⁻¹, 3.1 km/s, 1.8 ps, 0.6%. The modes nearest Γ also stand for the longer waves that the mesh misses, so their shares, and those of the lowest frequencies, depend on the mesh. The four-phonon rates are sampled at random, so the lifetime and share of a mode that is scattered mostly that way can be far off.", "It would be 49% higher without four-phonon scattering, the same with one isotope of each element, and the same by relaxation times, which treat every collision as resisting the flow. Tunnelling between modes gives 51% of it, or 0.59 W/(m K), which is left out of the shares of the heat above. Our own correction for the longest sound waves, which phono3py's mesh samples poorly, gives 3% of the conductivity. In grains of 100 nm, whose walls scatter every phonon, it is 1.14 W/(m K), or 99% as much. That includes 0.59 W/(m K) of tunnelling, which was calculated again with the walls' scattering added to the modes' widths. Of the heat in those grains, tunnelling aside, half is carried below 136 cm⁻¹ and nine tenths below 587, and the lowest three branches carry 37%. With tunnelling, the conductivity within such a grain is 1.12 W/(m K) along a, 1.12 along b and 1.17 along c. Tunnelling isn't calculated again for the mean values without four-phonon scattering and with one isotope of each element, but is held at 0.59 W/(m K).", "By the fitted force constants, the lowest optical mode at Γ is 48 cm⁻¹, with 74% of its kinetic energy on O and 26% on La; and the lowest mode of the waves that double the cell, at q = (0, 1/2, 1), is 66 cm⁻¹, with 79% of its kinetic energy on La and 21% on O. A mode can be low because its atoms are heavy, so these shares needn't show which atom is held most loosely.", "At 600 K its phonons are strongly damped. Heat then also shifts their frequencies, which is left out, and can change the value by a third or more.", "A separate calculation of its harmonic spectrum, by frozen waves, found no imaginary mode at its own wavevectors.", "The remaining notes are on the crystal's structure and ground state.", "The crystal lies 7 meV per atom above another structure of this formula, one from Alexandria in space group P2_1/c."]}, "run_times": {"this_property": ["Drawing of randomly displaced supercells: 1 s on 4 vCPUs (Intel Xeon).", "r²SCAN single point, 24 runs (50 atoms): from 8 s (9 k-points) to 14 s (16 k-points) on 16 vCPUs (AMD EPYC), summing to 4.0 min.", "r²SCAN single point, 122 runs: from 13 s (30 atoms, 9 k-points) to 34 s (40 atoms, 12 k-points) on 4 vCPUs (AMD EPYC), summing to 45 min.", "r²SCAN DFPT permittivity and Born charges with their ground state (10 atoms, 5×5×5 k-mesh, further k-points of its own for the field's response): 10 s on 16 vCPUs (AMD EPYC).", "phono3py and FourPhonon, phonon Boltzmann transport with three-phonon scattering and randomly sampled four-phonon processes, after a fit of force constants to given forces (10 atoms, 1,215 three-phonon q-points): 5.1 min on 16 vCPUs (AMD EPYC).", "Together these used 5.4 vCPU-hours."]}}